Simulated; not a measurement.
{"formula": "Rh3Pt2Cu", "space_group": "C2/m", "property": "plasma frequency and Fermi velocity", "method": {"name": "r²SCAN", "program": "The DFT code and BoltzTraP2 26.3.1", "known_error": "In our tests on 28 metals, its plasma frequencies missed the measured ones by 13% in the median and were mostly too high, most of all in the magnets Fe and FeSn, at 1.7 and 2.6 times the measured."}, "notes": ["BoltzTraP2 interpolated the bands from 15062 irreducible k-points. The sums over the Fermi surface are at 300 K, without spin–orbit coupling. The plasma frequency is Drude's, unscreened. All electrons are taken to have one mean free path λ, which isn't calculated. Correlations that make electrons heavier are left out.", "These are the figures of the magnetic order that is given, and can change much with that order.", "The remaining notes are on the crystal's structure and ground state.", "The magnetic orders were compared without spin–orbit coupling, which is strong on Rh, and can change which is lowest.", "r²SCAN can give a metal moments that are too large, or that the real one lacks, and can choose the wrong order."], "values": {"plasma_frequency_eV": 4.24, "rms_fermi_velocity_1e5_m_per_s": 2.92, "resistivity_times_mean_free_path_1e-16_ohm_m2": 9.13, "lowest_plasma_frequency_eV": 3.99, "highest_plasma_frequency_eV": 4.36, "resistivity_times_mean_free_path_along_best_axis_1e-16_ohm_m2": 8.62, "resistivity_times_mean_free_path_along_worst_axis_1e-16_ohm_m2": 10.0, "spin_polarisation_of_current_percent": 6}, "structure": {"cell": {"a": 11.485, "b": 3.817, "c": 8.588, "beta": 116.48}, "sites": [["Rh", "4i", 0.0439, 0, 0.3795], ["Rh", "4i", 0.2909, 0, 0.6206], ["Rh", "4i", 0.3763, 0, 0.3797], ["Pt", "4i", 0.2109, 0, 0.8718], ["Pt", "4i", 0.4623, 0, 0.1268], ["Cu", "4i", 0.1242, 0, 0.1257]], "relaxed_in": "r²SCAN", "starting_structure": "a calculated one from the Alexandria database"}, "ground_state": {"method": "r²SCAN", "program": "dft", "energy_above_hull_meV_per_atom": 64, "magnetic_order": "ferromagnetic"}, "notes_on_the_results": {"notes": ["The plasma frequency is 4.36 eV along b, 4.35 along a and 3.99 normal to the ab plane, with a root mean square of 4.24.", "The resistivity times λ is 8.62 × 10⁻¹⁶ Ω m² along b, 8.85 at 7° from a and 10.0 at 7° from the normal to the ab plane, with a harmonic mean of 9.13.", "The mean plasma frequency is 3.09 eV for the majority spin and 2.90 eV for the minority spin, which add in squares. In these sums the two spins have 0.52 and 0.62 states per eV and atom, with root-mean-square velocities of 3.16 and 2.71 × 10⁵ m/s. With one relaxation time, the current's spin polarisation is 6%, in favour of the majority spin."]}, "run_times": {"this_property": ["r²SCAN single point with band energies, 78 runs (12 atoms, 648 k-points, spin-polarised): from 44 s (bands at 358 k-points) to 2.5 min (bands at 320 k-points) on 16 vCPUs, summing to 1.8 h.", "BoltzTraP2, band interpolation and Boltzmann transport, 4 runs (12 atoms, 24 bands): from 6 s (134 irreducible k-points) to 31 s (2,378 irreducible k-points) on 4 vCPUs (AMD EPYC), summing to 55 s.", "BoltzTraP2, band interpolation and Boltzmann transport, 2 runs (12 atoms, 24 bands): 1.9 min (6,860 irreducible k-points) and 11 min (15,062 irreducible k-points) on 32 vCPUs.", "Together these used 35 vCPU-hours."]}}